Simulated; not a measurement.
{"formula": "LiBi", "space_group": "P4/mmm", "property": "orbital make-up of the electronic states", "method": {"name": "r²SCAN, with Löwdin's projections of the states", "program": "our DFT code", "known_error": "In our tests on 61 crystals, our DFT code and VASP agreed within 0.05 eV on a centre and 1 point on a share nine times in ten, but another choice of orbitals often changes a share by 10 to 60% of itself, and typically moves a centre by 0.1 eV, or by 0.3 for an early metal's d and 0.7 for a metal's p."}, "notes": ["Our DFT code projects the states on free atoms' orbitals, made orthogonal by Löwdin's method, and our own script averages over energy, so counts and shares are approximate.", "A shell's centre is the mean energy of the middle 80% of its filled states, over all its element's atoms, and its marks are the means around their 10% and 90% points. Its count includes its share of the bonds, so a formally empty shell has one too.", "Energies are from the Fermi level, and states are counted down to −17 eV. A shell may have gaps between its marks, so its centre is a mean and needn't be a level. Weight in a distant band can pull a mark far out, and the centre too.", "Densities of states are of both spins, and are converged to about 5%, except beside narrow peaks and in dips. Those at the Fermi level are averaged over about 0.1 eV, so beside a steep edge they take in its tail.", "The rest of the states lies in shells that aren't named, such as most elements' outer s, or in no orbital, as between the atoms. Most metals' empty p shells aren't projected on, so their neighbours' counts and shares take in part of that weight.", "These states are calculated without spin–orbit coupling, which would split Bi 6p."], "caution": "The crystal's structure or ground state is in some doubt; see the notes after the results.", "structure": {"cell": {"a": 3.33, "c": 4.31}, "sites": [["Li", "1a", 0, 0, 0], ["Bi", "1d", 0.5, 0.5, 0.5]], "relaxed_in": "r²SCAN", "starting_structure": "a calculated one from the Materials Project"}, "values": {"filled_shells": {"Bi 6s": {"electrons_per_atom": 1.8, "centre_eV": -10.84, "lower_mark_eV": -12.3, "upper_mark_eV": -6.5}, "Bi 6p": {"electrons_per_atom": 3.7, "centre_eV": -2.52, "lower_mark_eV": -5.1, "upper_mark_eV": -0.6}}, "states_at_the_fermi_level_per_eV_per_atom": 0.31, "mean_states_per_eV_per_atom_in_ranges_from_the_fermi_level": {"−1.5 to 0 eV": 0.36, "−0.3 to 0 eV": 0.32, "0 to 0.3 eV": 0.3, "0 to 1.5 eV": 0.26}, "shares_at_the_fermi_level_percent": {"Bi 6p": 89, "Bi 6s": 5, "the rest": 6}, "states_at_the_fermi_level_per_eV_per_atom_of_its_element": {"Bi 6s": 0.031, "Bi 6p": 0.55}}, "ground_state": {"method": "r²SCAN", "program": "our DFT code", "energy_above_hull_meV_per_atom": 17, "magnetic_order": "none"}, "notes_on_the_results": {"notes": ["Within 1.5 eV of the Fermi level the density of states, per eV and atom and averaged over about 0.1 eV, is highest (0.43) at the lower end of that range. Within 1.5 eV of the Fermi level it is lowest (0.22) at the upper end of that range.", "The remaining notes are on the crystal's structure and ground state.", "Learned potentials relaxed some other structures of this formula and put them higher, and DFT didn't calculate them, so one may still be lower."]}, "run_times": {"this_property": ["Our DFT code, r²SCAN single point with density of states (2 atoms, 968 k-points, 6,000-point k-mesh for the density of states): 10 s on 4 vCPUs (AMD EPYC)."]}}